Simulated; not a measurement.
{"fragment": "CHCHCO", "formula": "C3H2O", "face": "Ni(111)", "about": "Part of a network of reactions for the thermal atomic layer deposition of Ni on itself. The slab was cut from the crystal at rev-vdW-DF2's lattice (a = 3.497 Å), and is 6.1 Å thick, with its lowest 50% of atoms held. It's a magnet in rev-vdW-DF2, with up to 0.7 μB on an atom, and the learned potentials that proposed its structures take no spin. In rev-vdW-DF2's tests of this slab with Cl, CO and an adatom, a finer k-mesh than the energies' moved an energy of adsorption by up to 0.01 eV (0.8%), a wider cell (where the site was the same) by 0.007 eV (0.4%), and more held layers by 0.01 eV (0.6%), where the percentages are of those energies' mean size. r²SCAN+rVV10 makes the clean slab a stronger magnet than rev-vdW-DF2 does (0.81 μB an atom against 0.65), and can stand apart on it: counted from CH₄ and H₂, it puts a C atom 0.48 eV higher, against at most 0.13 on the pure metals without spin.", "method": "Plane-wave PAW DFT. rev-vdW-DF2 made the structures and vibrations, from starts that learned potentials proposed, and r²SCAN+rVV10, optB88-vdW and RPBE are single points on those structures. optB88-vdW is close kin to rev-vdW-DF2, so their agreement shows little, and RPBE has no dispersion, so it binds large fragments too weakly. A star marks what is adsorbed. Each fragment is alone in its cell on a clean face, where a film that grows is crowded and rough. Energies are electronic, with no zero-point energy unless they say so. The slab is Ni64, with its lowest 32 atoms held, in a cell of 0.85 nm² by 22.5 Å, with a dipole correction. Its k-mesh is 2×2 shifted for structures and 3×3 shifted for energies, which are extrapolated from a Gaussian smearing of 0.2 eV. Each energy had a search for lower electronic states. rev-vdW-DF2's also tested for a magnet, and the other methods have spin only where it found one. Free molecules and solids were relaxed in rev-vdW-DF2 too, in cells and meshes of their own, and each method has one cutoff for them and the slab. Atoms count as bonded within 1.22 times the sum of their covalent radii plus 0.1 Å, and hollows of different stacking aren't told apart. Wavenumbers are with the slab held still, so by the reduced mass the stretch of a bond to one of its atoms is too low, by up to about half where that atom is much the lighter.", "search": "The learned potential PET-MAD relaxed 112 starts, which were made by docking it at random sites. It then tried 64 changes to the lowest. Another learned potential relaxed 144 more starts. DFT relaxed 5 of the proposed structures.", "known_errors": ["Against 9 binding energies of H, O and small molecules on Ru, Rh and Ir, derived from measurements, the mean absolute error was 0.33 eV (29% of the mean size) in rev-vdW-DF2, 0.49 (43%) in r²SCAN+rVV10, 0.33 (29%) in optB88-vdW and 0.29 (25%) in RPBE. In rev-vdW-DF2, all of them were too strong. RPBE's error is mostly that of NH₃ and two alkanes, which it binds too weakly or not at all. In rev-vdW-DF2, 7 differences between them of over 0.2 eV (0.61 on average) were 25% off, and 100% had the right sign. So rev-vdW-DF2 missed our pass mark (0.2 eV and 25%, with differences under 50% off and 85% right in sign). Trends between faces are barely tested. No measured case had a halogen, a precursor or a large ligand, or was on Mo or a compound.", "A random 75 early fragments were searched again, about three times as hard and from another seed. In rev-vdW-DF2 that found a state over 0.1 eV lower (3% of a mean formation energy) in 6 of them, by at most 0.8 eV. The larger ones among them had had about 50 to 65 starts on PET-MAD, where later ones have 112."], "first_starts_that_became_something_else_on_PET-MAD": {"C2H2* + CO*": 11, "CCHCHO*": 3}, "formation_energy_eV": {"reaction": "3 CH4(g) + H2O(g) → CHCHCO* + 6 H2(g)", "rev-vdW-DF2": 3.63, "r²SCAN+rVV10": 3.98, "optB88-vdW": 3.64, "RPBE": 5.07, "range": "1.44 eV, 35% of their mean size (0.35 eV without RPBE)", "signs": "agree"}, "in_rev-vdW-DF2": {"bonded": "C to 3 Ni (×2); C to 1 Ni; O to 1 Ni", "bonds_to_the_slab_Å": {"C1–Ni(s)": [1.89, 2.05, 2.13], "C3–Ni(s)": [2.12], "C5–Ni(s)": [1.9, 2.11, 2.21], "O6–Ni(s)": [2.0]}, "own_bonds_Å": {"C1–H2": 1.11, "C1–C3": 1.41, "C3–H4": 1.1, "C3–C5": 1.44, "C5–O6": 1.28}, "bader_charge_e": -0.81, "bader_charges_e": {"C1": -0.34, "H2": 0.05, "C3": -0.06, "H4": 0.07, "C5": 0.5, "O6": -1.02}, "work_function_eV": {"clean": 5.33, "with_it": 5.04}, "d_band_centre_of_the_bonded_atoms_when_clean_eV": -1.46, "moment_of_the_cell_μB": {"clean": 41.45, "with_it": 39.66}, "largest_move_of_a_slab_atom_Å": 0.13, "wavenumbers_cm-1": "130 170 217 271 298 381 421 478 578 688 853 968 1106 1202 1308 1360 2814 3009", "poses_and_their_eV_above_it_on_the_structures_mesh": [["C to 3 Ni (×2); C to 1 Ni; O to 1 Ni", 0.0], ["C to 3 Ni; C to 1 Ni (×2)", 0.21], ["C to 3 Ni (×2); C to 2 Ni; O to 1 Ni", 0.3]], "structure_Å": "C1 0.00 0.00 1.47; H2 0.91 0.29 2.05; C3 -1.21 0.32 2.12; H4 -1.23 0.92 3.04; C5 -2.48 -0.04 1.52; O6 -3.61 0.35 1.98; Ni(s) -1.30 0.98 0.10; Ni(s) -0.02 -1.27 0.07; Ni(s) 1.18 0.91 0.05; Ni(s) -3.85 0.92 0.08; Ni(s) -2.53 -1.24 0.05"}, "run_times": ["a search for a fragment's poses with the learned potential PET-MAD (70 atoms): 743 s on 16 vCPUs (Intel Xeon).", "relaxations with a learned potential, and not DFT (70 atoms): 35 s on one shared H100.", "rev-vdW-DF2 relaxation of a slab, 6 runs (64 to 70 atoms): 78 to 355 s each on 16 vCPUs (AMD EPYC, Intel Xeon).", "rev-vdW-DF2 single point on a slab, with a search for lower electronic states, 3 runs (64 to 70 atoms): 145 to 168 s each on 16 vCPUs (AMD EPYC, Intel Xeon).", "r²SCAN+rVV10 single point on a slab, with a search for lower electronic states, 2 runs (64 to 70 atoms): 550 to 649 s each on 16 vCPUs (AMD EPYC, Intel Xeon).", "optB88-vdW single point on a slab, with a search for lower electronic states, 2 runs (64 to 70 atoms): 158 to 322 s each on 16 vCPUs (AMD EPYC, Intel Xeon).", "RPBE single point on a slab, with a search for lower electronic states, 2 runs (64 to 70 atoms): 316 to 376 s each on 16 vCPUs (Intel Xeon).", "rev-vdW-DF2 force constants of an adsorbate by finite differences in the DFT code (70 atoms): 1,523 s on 16 vCPUs (Intel Xeon)."]}